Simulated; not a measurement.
{"formula": "CrNbMoO6", "space_group": "C2/c", "property": "electric field gradients and quadrupole couplings", "method": {"name": "r²SCAN+U (U = 1 eV on Cr and 2.7 eV on Mo)", "program": "dft", "known_error": "In our tests on 74 crystals, none a known magnet or with a U, 83 quadrupole couplings lay typically 10% from the measured ones, but small ones can be far off, and in four salts with nearly degenerate d orbitals Fe's Mössbauer splittings were mostly 1.6 to 3 times too large."}, "notes": ["The gradients are for atoms at rest. Vzz is the tensor's principal value of largest size. A coupling is the size of eQVzz/h, for the isotope's tabulated quadrupole moment Q (Stone, IAEA, INDC(NDS)-0833, 2021). A site's number counts its element's sites in the structure's order.", "The gradients are those of the magnetic state, whose order, uneven filling of the orbitals or slight distortion can give a site a gradient or an asymmetry that the structure's symmetry forbids. Where it makes a site's atoms differ, the largest is given. An NQR line leaves out the hyperfine field of that order, which would split it.", "The remaining notes are on the crystal's structure and ground state.", "The gap in r²SCAN+U may be too narrow, but a U on Mo or W can also open a gap in a crystal that is really a metal.", "r²SCAN+U can choose the wrong magnetic order, or give one to a crystal that really has none.", "With a U, an order of the d orbitals can distort a crystal far more than it really does."], "caution": "Some of these results are doubtful; see the notes after them.", "structure": {"cell": {"a": 5.061, "b": 8.661, "c": 8.996, "beta": 91.12}, "sites": [["Cr", "4e", 0, 0.3322, 0.25], ["Nb", "4e", 0, 0.6622, 0.25], ["Mo", "4a", 0, 0, 0], ["O", "8f", 0.1603, 0.4975, 0.6308], ["O", "8f", 0.1623, 0.1644, 0.6323], ["O", "8f", 0.1636, 0.1686, 0.1294]], "relaxed_in": "r²SCAN+U (U = 1 eV on Cr and 2.7 eV on Mo)", "starting_structure": "a calculated one from the Alexandria database"}, "values": {"sites": {"Cr": {"Vzz_1e21_V_per_m2": -0.36, "asymmetry": 0.77, "isotope": "53Cr", "quadrupole_coupling_size_MHz": 1.3, "highest_NQR_line_MHz": 0.711}, "Nb": {"Vzz_1e21_V_per_m2": 4.0, "asymmetry": 0.29, "Vzz_axis": "at 70° to its shortest bond (to O)", "isotope": "93Nb", "quadrupole_coupling_size_MHz": 31.0, "highest_NQR_line_MHz": 5.13}, "Mo": {"Vzz_1e21_V_per_m2": -9.65, "asymmetry": 0.9, "isotope": "95Mo", "quadrupole_coupling_size_MHz": 5.13, "highest_NQR_line_MHz": 1.38}, "O1": {"Vzz_1e21_V_per_m2": 5.09, "asymmetry": 0.66, "isotope": "17O", "quadrupole_coupling_size_MHz": 3.15, "highest_NQR_line_MHz": 0.882}, "O2": {"Vzz_1e21_V_per_m2": 4.77, "asymmetry": 0.64, "isotope": "17O", "quadrupole_coupling_size_MHz": 2.95, "highest_NQR_line_MHz": 0.829}, "O3": {"Vzz_1e21_V_per_m2": 4.71, "asymmetry": 0.6, "isotope": "17O", "quadrupole_coupling_size_MHz": 2.92, "highest_NQR_line_MHz": 0.824}}}, "ground_state": {"method": "r²SCAN+U", "program": "dft", "energy_above_hull_meV_per_atom": 68, "magnetic_order": "ferromagnetic"}, "notes_on_the_results": {"notes": ["By Löwdin's projections, Nb's d orbitals hold 3.05 electrons, and dxy + dx²−y² − (dxz + dyz)/2 − dz² is +0.01, with z along the axis of Vzz. These counts move charge from anions to cations, so they compare only between sites with like neighbours, and to about 0.03 electron. A positive imbalance makes Vzz more positive, but uneven p orbitals, which aren't counted, often outweigh it.", "Where the asymmetry is near 1, Vzz's sign and axis say little.", "The remaining notes are on the crystal's structure and ground state.", "The crystal's relaxation began in space group P-31c with 18 atoms in the primitive cell, and didn't keep that symmetry.", "The gap depends on the magnetic order: on the k-points of the final runs in r²SCAN+U, an order with opposed spins at +2.7 meV per Cr or Mo atom has a gap about 0.4 eV wider than the given order's.", "The electrons with a U may settle in several states, and this is the lowest that a search found in this cell."]}, "run_times": {"this_property": ["r²SCAN+U single point with electric field gradients (36 atoms, 90 k-points, spin-polarised): 67 s on 16 vCPUs (AMD EPYC).", "r²SCAN+U single point (36 atoms, 90 k-points, spin-polarised): 80 s on 16 vCPUs (AMD EPYC).", "Together these used 39 vCPU-minutes."]}}